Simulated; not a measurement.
{"formula": "C26H34Br2N2", "space_group": "P-1", "property": "orbital make-up of the electronic states", "method": {"name": "r²SCAN+rVV10, with Löwdin's projections of the states", "program": "our DFT code", "known_error": "In our tests on 61 crystals, our DFT code and VASP agreed within 0.05 eV on a centre and 1 point on a share nine times in ten, but another choice of orbitals often changes a share by 10 to 60% of itself, and typically moves a centre by 0.1 eV, or by 0.3 for an early metal's d and 0.7 for a metal's p."}, "notes": ["Our DFT code projects the states on free atoms' orbitals, made orthogonal by Löwdin's method, and our own script averages over energy, so counts and shares are approximate.", "A shell's centre is the mean energy of the middle 80% of its filled states, over all its element's atoms, and its marks are the means around their 10% and 90% points. Its count includes its share of the bonds, so a formally empty shell has one too.", "What a shell has below the lowest energy that is counted, as in the 2s bands of N, O and F, is left out, so its count can be short.", "Energies are from the valence-band top, and states are counted down to −12 eV. A shell may have gaps between its marks, so its centre is a mean and needn't be a level. Weight in a distant band can pull a mark far out, and the centre too.", "The shares of the highest filled and the lowest empty state are means over any states that are degenerate with them. Those within 0.3 eV can differ, since a flatter band nearby can outweigh that state.", "The rest of the states lies in shells that aren't named, such as most elements' outer s, or in no orbital, as between the atoms.", "These states are calculated without spin–orbit coupling, which would split Br 4p.", "The remaining notes are on the crystal's structure and ground state.", "In a crystal of molecules, the gap in r²SCAN+rVV10 was typically 35 to 45% narrower than by G₀W₀ in our tests."], "structure": {"cell": {"a": 5.827, "b": 9.838, "c": 10.09, "alpha": 92.92, "beta": 92.54, "gamma": 95.75}, "sites": [["C", "2i", 0.0051, 0.4553, 0.4353], ["C", "2i", 0.0292, 0.547, 0.2069], ["C", "2i", 0.0569, 0.9305, 0.8229], ["C", "2i", 0.0829, 0.957, 0.2249], ["C", "2i", 0.0911, 0.8267, 0.7098], ["C", "2i", 0.1339, 0.533, 0.3315], ["C", "2i", 0.1403, 0.2353, 0.356], ["C", "2i", 0.1489, 0.6136, 0.1086], ["C", "2i", 0.2785, 0.1223, 0.4048], ["C", "2i", 0.3126, 0.0166, 0.2932], ["C", "2i", 0.3614, 0.5903, 0.3576], ["C", "2i", 0.3766, 0.6652, 0.1364], ["C", "2i", 0.4839, 0.6567, 0.2607], ["H", "2i", 0.0179, 0.1034, 0.7049], ["H", "2i", 0.0343, 0.1223, 0.0984], ["H", "2i", 0.0652, 0.6251, 0.0126], ["H", "2i", 0.1124, 0.8865, 0.1417], ["H", "2i", 0.1489, 0.4951, 0.8145], ["H", "2i", 0.1743, 0.5705, 0.604], ["H", "2i", 0.1908, 0.7467, 0.7467], ["H", "2i", 0.0336, 0.2865, 0.5392], ["H", "2i", 0.1928, 0.8773, 0.6337], ["H", "2i", 0.1853, 0.0716, 0.4842], ["H", "2i", 0.2235, 0.9744, 0.8683], ["H", "2i", 0.2396, 0.2894, 0.281], ["H", "2i", 0.3397, 0.2996, 0.7175], ["H", "2i", 0.4075, 0.9352, 0.3315], ["H", "2i", 0.4207, 0.0658, 0.2193], ["H", "2i", 0.4446, 0.1681, 0.4497], ["H", "2i", 0.4491, 0.5842, 0.4538], ["N", "2i", 0.1213, 0.3349, 0.4671], ["Br", "2i", 0.454, 0.2498, 0.9994]], "relaxed_in": "r²SCAN+rVV10", "starting_structure": "a measured one from the Crystallography Open Database"}, "values": {"filled_shells": {"C 2p": {"electrons_per_atom": 2.9, "centre_eV": -4.74, "lower_mark_eV": -9.1, "upper_mark_eV": -1.7}, "H 1s": {"electrons_per_atom": 0.7, "centre_eV": -5.14, "lower_mark_eV": -9.8, "upper_mark_eV": -2.2}, "N 2p": {"electrons_per_atom": 3.8, "centre_eV": -3.83, "lower_mark_eV": -8.8, "upper_mark_eV": 0.0}, "Br 4p": {"electrons_per_atom": 5.0, "centre_eV": -2.67, "lower_mark_eV": -5.7, "upper_mark_eV": -1.2}}, "shares_within_0.3_eV_of_the_valence_band_top_percent": {"N 2p": 61, "C 2p": 21, "H 1s": 9, "Br 4p": 1, "the rest": 8}, "shares_within_0.3_eV_of_the_conduction_band_bottom_percent": {"C 2p": 87, "H 1s": 2, "Br 4p": 2, "N 2p": 1, "the rest": 9}, "shares_of_the_highest_filled_state_percent": {"N 2p": 65, "C 2p": 19, "H 1s": 7, "Br 4p": 1, "the rest": 8}, "shares_of_the_lowest_empty_state_percent": {"C 2p": 85, "H 1s": 3, "Br 4p": 2, "the rest": 9}}, "ground_state": {"method": "r²SCAN+rVV10", "program": "our DFT code", "energy_above_hull_meV_per_atom": 160, "magnetic_order": "none"}, "notes_on_the_results": {"notes": ["The remaining notes are on the crystal's structure and ground state.", "Its volume ends 5% smaller than in the measured structure from which it began. The calculation leaves out thermal and zero-point expansion."]}, "run_times": {"this_property": ["Our DFT code, r²SCAN+rVV10 single point with density of states (64 atoms, 45 k-points, 360-point k-mesh for the density of states): 91 s on 16 vCPUs (AMD EPYC)."]}}